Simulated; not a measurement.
{"formula": "Li4MnPtO6", "space_group": "C2", "property": "electric field gradients and quadrupole couplings", "method": {"name": "r²SCAN+U (U = 1.7 eV on Mn)", "program": "dft", "known_error": "In our tests on 74 crystals, none a known magnet or with a U, 83 quadrupole couplings lay typically 10% from the measured ones, but small ones can be far off, and in four salts with nearly degenerate d orbitals Fe's Mössbauer splittings were mostly 1.6 to 3 times too large."}, "notes": ["The gradients are for atoms at rest. Vzz is the tensor's principal value of largest size. A coupling is the size of eQVzz/h, for the isotope's tabulated quadrupole moment Q (Stone, IAEA, INDC(NDS)-0833, 2021). A site's number counts its element's sites in the structure's order.", "Spin–orbit coupling is left out, which can move the gradients at and beside Pt. In our tests it moved some heavy elements' by next to nothing, and Bi's in Bi₂Se₃ by over half.", "The gradients are those of the magnetic state, whose order, uneven filling of the orbitals or slight distortion can give a site a gradient or an asymmetry that the structure's symmetry forbids. Where it makes a site's atoms differ, the largest is given. An NQR line leaves out the hyperfine field of that order, which would split it.", "The remaining notes are on the crystal's structure and ground state.", "In our tests on oxides, the gap in r²SCAN with a U missed measured ones by 0.5 eV on average, and was about as often too wide as too narrow.", "r²SCAN+U can choose the wrong magnetic order, or give one to a crystal that really has none."], "caution": "Some of these results are doubtful; see the notes after them.", "values": {"sites": {"Li1": {"Vzz_1e21_V_per_m2": 0.1, "asymmetry": 0.1, "isotope": "7Li", "quadrupole_coupling_size_MHz": 0.097, "highest_NQR_line_MHz": 0.049}, "Li2": {"Vzz_1e21_V_per_m2": -0.056, "asymmetry": 0.29, "isotope": "7Li", "quadrupole_coupling_size_MHz": 0.054, "highest_NQR_line_MHz": 0.027}, "Li3": {"Vzz_1e21_V_per_m2": -0.137, "asymmetry": 0.04, "isotope": "7Li", "quadrupole_coupling_size_MHz": 0.132, "highest_NQR_line_MHz": 0.066}, "Li4": {"Vzz_1e21_V_per_m2": -0.018, "asymmetry": 0.75, "isotope": "7Li", "quadrupole_coupling_size_MHz": 0.017, "highest_NQR_line_MHz": 0.009}, "Mn": {"Vzz_1e21_V_per_m2": -0.56, "asymmetry": 0.96, "Vzz_axis": "at 20° to its shortest bond (to O)", "isotope": "55Mn", "quadrupole_coupling_size_MHz": 4.43, "highest_NQR_line_MHz": 1.18}, "Pt": {"Vzz_1e21_V_per_m2": null}, "O1": {"Vzz_1e21_V_per_m2": -10.1, "asymmetry": 0.8, "isotope": "17O", "quadrupole_coupling_size_MHz": 6.23, "highest_NQR_line_MHz": 1.7}, "O2": {"Vzz_1e21_V_per_m2": -10.3, "asymmetry": 0.84, "isotope": "17O", "quadrupole_coupling_size_MHz": 6.36, "highest_NQR_line_MHz": 1.73}, "O3": {"Vzz_1e21_V_per_m2": -10.3, "asymmetry": 0.8, "isotope": "17O", "quadrupole_coupling_size_MHz": 6.38, "highest_NQR_line_MHz": 1.74}}}, "structure": {"cell": {"a": 5.043, "b": 8.732, "c": 5.048, "beta": 109.55}, "sites": [["Li", "2a", 0, 0, 0], ["Li", "2a", 0, 0.3239, 0], ["Li", "2a", 0, 0.6565, 0], ["Li", "2b", 0, 0.161, 0.5], ["Mn", "2b", 0, 0.4939, 0.5], ["Pt", "2b", 0, 0.8275, 0.5], ["O", "4c", 0.227, 0.6529, 0.7316], ["O", "4c", 0.237, 0.4899, 0.2725], ["O", "4c", 0.2399, 0.3402, 0.73]], "relaxed_in": "r²SCAN+U (U = 1.7 eV on Mn)", "starting_structure": "a calculated one from the Open Quantum Materials Database"}, "ground_state": {"method": "r²SCAN+U", "program": "dft", "energy_above_hull_meV_per_atom": 5, "magnetic_order": "ferromagnetic", "kind_of_order_is_decided_in_this_method": false}, "notes_on_the_results": {"notes": ["In 10²¹ V/m², Vzz comes out as +0.74 (asymmetry 0.45) at Pt. That isn't given as a value, since it's what is left of large parts that cancel, on which our codes have disagreed.", "By Löwdin's projections, Mn's d orbitals hold 4.99 electrons, and dxy + dx²−y² − (dxz + dyz)/2 − dz² is 0.00, with z along the axis of Vzz. These counts move charge from anions to cations, so they compare only between sites with like neighbours, and to about 0.03 electron. A positive imbalance makes Vzz more positive, but uneven p orbitals, which aren't counted, often outweigh it.", "Where the asymmetry is near 1, Vzz's sign and axis say little.", "The remaining notes are on the crystal's structure and ground state.", "The magnetic order is undecided, since the lowest states are too close to rank with confidence.", "The gap depends on the order: in r²SCAN+U and on the same k-points, another state, with opposed spins and no net moment, has a gap that is 0.27 eV wider."]}, "run_times": {"this_property": ["r²SCAN+U single point with electric field gradients (12 atoms, 8×8×8 k-mesh, spin-polarised): 67 s on 16 vCPUs (Intel Xeon).", "r²SCAN+U single point (12 atoms, 8×8×8 k-mesh, spin-polarised): 57 s on 16 vCPUs (Intel Xeon).", "Together these used 33 vCPU-minutes."]}}